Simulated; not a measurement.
{"formula": "Ta2V3Al", "space_group": "R-3m", "property": "optical response and colour of a metal", "method": {"name": "r²SCAN", "program": "dft", "known_error": "In our tests on 21 metals, its reflectance near 633 nm missed the measured one by 4 percentage points in the median, but by 19 to 28 in copper, TiN and AuAl₂, and in an earlier test by 38 in VN."}, "notes": ["The spectrum is that of independent particles, without local fields or spin–orbit coupling. The free electrons' damping isn't calculated, but taken as 0.1 eV. The transitions between bands are smeared by 0.1 eV, and their lifetimes, which would smooth peaks and dips, are left out.", "A reflectance is a flat surface's at normal incidence, and the colour is that of its mirror reflection in daylight. They and ε are means over polarisations. The film is free-standing and has that mean ε, and the sunlight is AM1.5G. The sphere is far smaller than the wavelength, and a value for a range is a mean over photon energy.", "The lowest plasmon is taken as the first energy at which ε₁ rises through zero with an ε₂ under 2, or under 5 if that zero is sharp. The strongest peak of energy loss can lie far higher. Over 8 eV ε₁ often grazes zero, so the plasmon can be many eV wide, and another zero could have counted. Its energy hasn't been tested against measurement."], "values": {"unscreened_plasma_energy_of_free_electrons_eV": 3.88, "polarisation_of_plasmon_and_onset": "none, as they are those of the mean ε", "lowest_plasmon_eV": 20.14, "interband_onset_eV": null, "reflectance_percent": {"450 nm": 55, "550 nm": 59, "633 nm": 59, "650 nm": 59}, "permittivity_at_633_nm": {"ε1": -0.95, "ε2": 27}, "interband_ε2": {"0.5 eV": 125, "0.75 eV": 67, "1 eV": 41, "1.25 eV": 32, "1.5 eV": 29, "2 eV": 27, "3 eV": 18, "5 eV": 12}, "plasmonic_quality_−ε1/ε2_at_633_nm": 0.03, "colour_CIELAB": {"L*": 81, "a*": 0, "b*": 4, "C*": 4}, "sunlight_absorbed_by_an_opaque_piece_percent": 37, "daylight_through_a_10_nm_film_percent": 18, "width_of_hyperbolic_range_eV": 0.0, "absorption_of_a_small_sphere_in_water_um2_per_um3": {"400 to 700 nm": 12, "700 to 1350 nm": 4.4}, "mean_interband_ε2_from_800_to_2500_nm": 53}, "structure": {"cell": {"a": 4.903, "c": 13.012}, "sites": [["Ta", "6c", 0, 0, 0.3749], ["V", "9d", 0.5, 0, 0.5], ["Al", "3a", 0, 0, 0]], "relaxed_in": "r²SCAN", "starting_structure": "a calculated one from the Alexandria database"}, "ground_state": {"method": "r²SCAN", "program": "dft", "energy_above_hull_meV_per_atom": 78, "magnetic_order": "none"}, "notes_on_the_results": {"notes": ["The mean ε₁ first rises through zero at 8.15 eV, but with an ε₂ of 3.0 that is too damped to count as a plasmon. With such a loss a zero counts only if its width is under a fifth of its energy, and this one's width is 1.84 eV. The lowest zero that is sharp, or has little loss, is the plasmon at 20.14 eV.", "The mean ε₂ of the transitions between bands is already over 1 at 0.3 eV, the lowest energy that is looked at, so no onset is given. A clear window, in which it stays under 1 just above the plasmon, is looked for only where the plasmon lies under 5 eV.", "The absorption of a small sphere of it in water has no strong, clear peak between 0.5 and 5 eV, but rises to 45 μm² per μm³ by 5 eV. The sphere's plasmon needs ε₁ near −3.5 and a small ε₂.", "From 1.50 eV to 1.86 eV, ε₁ is negative for one polarisation and positive for another, and that is the widest of several such stretches. But to count as hyperbolic it has to be larger in size than ε₂ in both, and no such range is 0.05 eV wide. Within that stretch it comes nearest at 1.66 eV, where ε is −3.4 + 29i across c and 2.4 + 26i along c."]}, "run_times": {"this_property": ["r²SCAN single point with independent-particle optics (6 atoms, 9×9×9 k-mesh, 89 bands, k·p interpolation between the k-points): 45 s on 4 vCPUs (AMD EPYC)."]}}